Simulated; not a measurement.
{"material": "amorphous SiO₂/largely crystalline HfO₂ with an oxide layer of 50% Pr and 50% W", "family": "dipole layers between amorphous silica and largely crystalline hafnia", "design": {"dopant": "Pr", "codopant": "W", "share": 50}, "added_cations_1e14_per_cm2": {"Pr": 3.63, "W": 3.63}, "method": "Learned potentials made this structure. NEP89 quenched the two films, and PET-MAD relaxed them, and then, with every mass set to 25 u, melted the middle of the stack at 5000 K, held it at 3200 K for 4.5 ps, cooled it to 1400 K in 9 ps and then to 100 K, and relaxed it. r²SCAN in our DFT code at 500 eV (PAW, Γ point, dipole correction) then relaxed it for up to 12 steps, towards 0.12 eV/Å. Atoms tagged 0 stayed where the potentials put them, and those tagged 2 moved as one body. The undoped stacks' and crystalline oxides' values were calculated beforehand in our DFT code, with the same PAW files. A threshold shift is the vacuum step of a blank, which is the same stack with a layer of HfO₂, less this stack's. The learned potential is poor for open 4f shells, so it melted La in place of Pr, and only the DFT relaxation tells the two apart. There Pr is trivalent, with its 4f electrons held in the core, so their levels are left out of the gap.", "check_against_measurements": "This method missed its check: for six elements, differences between mean shifts were 0.32 V off, where 0.25 was allowed and predicting no change gives 0.44. That supports a large change's direction, and not its size. The other quantities are unchecked. No measured shift was compared for Pr. No measured shift was compared for W.", "limits": "There is no silicon channel, gate metal or fixed charge, and the layer was put at the interface by hand. The potentials have no explicit long-range electrostatics. PET-MAD's energies favour large dipoles more than r²SCAN's do, so it probably exaggerates differences between layers. The slab's free faces can set its gap. The melt's height is fixed by an assumed volume for each oxide, which the added thickness mostly repeats.", "note": "This is one small glass. Its step scatters from glass to glass by 0.6 to 1.2 V, depending on the layer, so only the mean of many is a prediction. A state's shares are as our DFT code divides it among the atoms, and another division would give other shares.", "caution": "Some of these results are doubtful; see the notes after them.", "zero_of_the_shifts": "The blank only adds HfO₂ to HfO₂, which should shift nothing, yet its vacuum step lies 0.26 ± 0.05 V from that of the stack with no layer, for an unknown cause. So the zero of these shifts is unsure by about that much, and those from the blank were mostly more negative than the measured ones.", "threshold_shift_of_all_cells_V": {"mean": -0.408, "standard_error": 0.081, "cells": 127, "mean_from_the_stack_with_no_layer": -0.145}, "r2SCAN": {"vacuum_step_hafnia_less_silica_eV": -0.763, "slab_gap_eV": 3.053, "highest_filled_state_shares": {"O": 0.94, "Si": 0.0, "Hf": 0.05, "Pr": 0.01, "W": 0.0}, "lowest_empty_state_shares": {"O": 0.4, "Si": 0.01, "Hf": 0.03, "Pr": 0.02, "W": 0.55}, "threshold_shift_V": -0.881, "largest_force_left_eV_per_angstrom": 0.107, "dopants": {"Pr": {"effective_coordination_number": 5.63, "oxygen_bond_angstrom": 2.42, "share_of_its_oxygens_on_Si": 0.19, "share_of_its_oxygens_on_Hf": 0.52}, "W": {"effective_coordination_number": 4.5, "oxygen_bond_angstrom": 1.83, "share_of_its_oxygens_on_Si": 0.16, "share_of_its_oxygens_on_Hf": 0.47}}, "Si_O_Si_bridges": 45, "oxygens_on_one_Si": 6, "O_O_bonds": 0}, "structure_from_the_learned_potentials": {"cell_angstrom": [10.5, 10.5, 30.0], "elements": "O Si Si O O Si Si O O Si O O Si O O O O O Si O O O O O O O O O Si O O Si O O O Si Si O O O Si O O O Si O O Si O O Si Si Si O Si O O O O Si O O Si Si Si O Si Si O O O O O O Hf O Hf Hf O O O O Hf Hf O Hf O O O O O O Hf Hf O O Hf Hf O O Hf O O Hf Hf O O O O Hf Hf O O Hf O O Hf O O O O O Hf O O Hf O Hf O Hf O O O O Hf O O O Hf O O O O Hf O O O Pr O W O W O Pr O W O Pr O O O W O O O O Pr O O O", "tags": "01110100000101101000111101010101000000001111011110100011100101011101100111221122212122111222121122112212222111121121112212121211122222121122112111111111111111111111111111", "positions_angstrom": [[0.079, 10.281, 7.614], [9.075, 1.9, 14.0], [5.737, 5.965, 9.968], [1.099, 3.488, 9.738], [1.404, 2.57, 7.41], [6.716, 3.355, 9.045], [5.028, 10.358, 6.978], [2.867, 2.865, 5.3], [10.083, 4.404, 7.634], [9.795, 4.608, 6.022], [2.537, 8.238, 8.382], [7.671, 1.971, 14.76], [1.362, 2.436, 5.788], [8.557, 8.294, 11.356], [5.848, 2.024, 9.442], [9.0, 10.304, 5.455], [6.43, 7.464, 9.892], [5.268, 10.115, 8.557], [1.043, 3.939, 8.21], [8.203, 4.44, 5.671], [8.481, 9.182, 8.994], [5.978, 5.353, 11.45], [0.921, 1.873, 11.829], [0.421, 8.729, 10.04], [4.459, 1.349, 6.674], [10.492, 9.978, 12.174], [0.972, 0.906, 5.398], [4.386, 0.762, 11.053], [0.024, 10.211, 5.976], [9.743, 3.386, 14.383], [4.045, 9.175, 6.445], [4.228, 2.033, 12.104], [6.815, 3.069, 7.454], [0.403, 8.743, 5.455], [2.076, 5.134, 7.815], [9.358, 0.05, 8.666], [3.682, 5.298, 8.037], [0.218, 3.483, 5.262], [10.279, 6.094, 5.572], [7.656, 1.917, 5.335], [6.75, 3.956, 11.845], [0.358, 7.292, 12.263], [10.259, 0.963, 14.557], [3.145, 3.093, 11.449], [0.621, 7.326, 6.195], [4.147, 5.688, 9.58], [3.691, 1.506, 13.533], [5.536, 0.505, 9.915], [6.66, 10.055, 10.644], [2.228, 7.192, 5.984], [10.155, 8.521, 11.468], [4.264, 2.882, 6.146], [7.805, 0.562, 6.2], [8.265, 0.832, 7.745], [10.088, 0.967, 11.554], [7.563, 3.454, 10.487], [6.421, 4.963, 8.895], [6.435, 10.212, 6.196], [4.238, 3.925, 7.403], [1.4, 6.156, 11.698], [4.31, 6.599, 7.283], [1.464, 6.44, 10.094], [3.308, 7.849, 6.993], [1.562, 3.276, 11.259], [1.17, 7.682, 9.05], [9.756, 0.872, 9.987], [7.058, 3.302, 5.883], [7.469, 8.71, 10.183], [2.818, 6.293, 12.526], [5.545, 3.432, 5.266], [0.199, 7.421, 7.78], [8.885, 1.601, 12.396], [3.648, 0.25, 17.198], [4.566, 3.636, 17.131], [4.209, 3.778, 23.213], [0.327, 3.78, 24.687], [5.799, 9.049, 20.562], [3.022, 3.475, 18.473], [5.625, 5.532, 22.73], [3.095, 5.527, 22.925], [2.769, 0.276, 24.735], [6.464, 4.459, 15.572], [6.873, 2.026, 24.313], [0.087, 5.457, 20.573], [8.346, 5.528, 22.925], [6.874, 9.026, 24.313], [1.663, 1.839, 18.855], [8.471, 5.334, 20.303], [4.529, 9.213, 18.903], [8.018, 7.276, 24.737], [5.578, 3.78, 24.685], [5.622, 2.03, 22.728], [3.127, 0.242, 19.324], [1.624, 9.025, 24.314], [6.756, 0.425, 20.675], [9.481, 2.219, 18.914], [1.624, 5.526, 24.315], [4.21, 7.278, 23.214], [9.935, 8.4, 18.89], [7.064, 5.636, 18.184], [1.624, 2.027, 24.313], [0.328, 0.28, 24.686], [4.321, 0.257, 21.06], [9.461, 3.777, 23.213], [9.46, 7.279, 23.213], [0.327, 7.282, 24.689], [0.373, 2.031, 22.729], [9.632, 0.205, 20.807], [6.737, 1.055, 17.603], [8.141, 7.223, 19.489], [3.445, 5.766, 20.537], [3.096, 9.026, 22.925], [9.363, 0.053, 17.468], [8.329, 4.087, 18.81], [8.019, 0.276, 24.736], [10.034, 3.583, 21.113], [7.932, 0.607, 19.028], [4.355, 3.908, 21.014], [2.768, 7.274, 24.738], [3.095, 2.029, 22.924], [0.066, 8.085, 16.283], [8.345, 9.028, 22.925], [5.408, 5.491, 17.03], [2.77, 3.776, 24.738], [3.023, 8.117, 16.246], [9.459, 0.278, 23.212], [4.273, 7.444, 21.098], [5.516, 2.103, 20.656], [7.35, 9.104, 19.042], [4.209, 0.278, 23.212], [5.577, 0.282, 24.686], [0.375, 5.532, 22.73], [8.346, 2.029, 22.923], [5.577, 7.281, 24.688], [0.618, 8.823, 20.56], [0.374, 9.031, 22.729], [1.873, 4.443, 19.969], [5.462, 7.53, 17.175], [6.874, 5.526, 24.314], [5.624, 9.03, 22.73], [9.672, 7.36, 21.086], [7.042, 2.808, 19.64], [8.02, 3.776, 24.737], [0.338, 1.789, 20.508], [3.766, 5.6, 18.54], [8.727, 3.83, 16.734], [2.98, 8.646, 13.725], [1.906, 0.133, 14.092], [5.367, 9.739, 15.574], [2.999, 6.931, 14.289], [4.345, 6.111, 15.122], [0.265, 9.426, 17.378], [10.14, 5.433, 18.546], [1.37, 6.227, 17.371], [8.757, 6.05, 15.062], [8.209, 4.448, 14.974], [6.888, 7.441, 20.884], [0.087, 2.298, 16.757], [1.669, 0.115, 20.777], [1.264, 0.102, 16.389], [7.67, 4.305, 13.112], [4.45, 9.051, 16.904], [4.219, 1.95, 19.143], [1.647, 6.98, 20.394], [1.519, 6.282, 14.94], [5.636, 2.835, 12.27], [5.62, 1.779, 15.906], [0.989, 4.614, 11.987], [1.688, 9.238, 18.645], [1.74, 3.938, 17.02]]}, "structure_after_r2SCAN": {"cell_angstrom": [10.5, 10.5, 30.0], "elements": "O Si Si O O Si Si O O Si O O Si O O O O O Si O O O O O O O O O Si O O Si O O O Si Si O O O Si O O O Si O O Si O O Si Si Si O Si O O O O Si O O Si Si Si O Si Si O O O O O O Hf O Hf Hf O O O O Hf Hf O Hf O O O O O O Hf Hf O O Hf Hf O O Hf O O Hf Hf O O O O Hf Hf O O Hf O O Hf O O O O O Hf O O Hf O Hf O Hf O O O O Hf O O O Hf O O O O Hf O O O Pr O W O W O Pr O W O Pr O O O W O O O O Pr O O O", "tags": "01110100000101101000111101010101000000001111011110100011100101011101100111221122212122111222121122112212222111121121112212121211122222121122112111111111111111111111111111", "positions_angstrom": [[0.079, 10.281, 7.614], [9.069, 2.11, 13.916], [5.706, 6.002, 9.935], [1.1, 3.504, 9.734], [1.404, 2.57, 7.41], [6.669, 3.375, 9.027], [5.028, 10.358, 6.978], [2.867, 2.865, 5.3], [10.083, 4.404, 7.634], [9.795, 4.608, 6.022], [2.537, 8.238, 8.382], [7.664, 2.254, 14.657], [1.362, 2.436, 5.788], [8.558, 8.308, 11.333], [5.81, 2.038, 9.419], [9.0, 10.304, 5.455], [6.424, 7.488, 9.865], [5.268, 10.115, 8.557], [1.043, 3.939, 8.21], [8.203, 4.44, 5.671], [8.48, 9.178, 8.964], [5.925, 5.379, 11.403], [0.945, 1.887, 11.803], [0.428, 8.758, 10.042], [4.459, 1.349, 6.674], [10.444, 10.007, 12.19], [0.972, 0.906, 5.398], [4.418, 0.787, 11.078], [0.024, 10.211, 5.976], [9.739, 3.613, 14.284], [4.045, 9.175, 6.445], [4.242, 2.079, 12.094], [6.815, 3.069, 7.454], [0.403, 8.743, 5.455], [2.076, 5.134, 7.815], [9.358, 0.05, 8.666], [3.682, 5.298, 8.037], [0.218, 3.483, 5.262], [10.279, 6.094, 5.572], [7.656, 1.917, 5.335], [6.738, 4.01, 11.784], [0.339, 7.29, 12.233], [10.266, 1.198, 14.478], [3.171, 3.113, 11.395], [0.621, 7.326, 6.195], [4.113, 5.715, 9.57], [3.711, 1.637, 13.554], [5.536, 0.517, 9.916], [6.684, 10.082, 10.618], [2.228, 7.192, 5.984], [10.156, 8.55, 11.475], [4.264, 2.882, 6.146], [7.805, 0.562, 6.2], [8.265, 0.832, 7.745], [10.094, 0.997, 11.56], [7.535, 3.487, 10.432], [6.363, 4.982, 8.855], [6.435, 10.212, 6.196], [4.238, 3.925, 7.403], [1.396, 6.177, 11.657], [4.31, 6.599, 7.283], [1.418, 6.431, 10.051], [3.308, 7.849, 6.993], [1.582, 3.293, 11.25], [1.16, 7.702, 9.052], [9.758, 0.867, 9.985], [7.058, 3.302, 5.883], [7.476, 8.724, 10.166], [2.846, 6.39, 12.388], [5.545, 3.432, 5.266], [0.199, 7.421, 7.78], [8.888, 1.721, 12.329], [3.662, 0.755, 16.785], [4.441, 4.13, 16.835], [3.99, 4.289, 22.901], [0.108, 4.292, 24.375], [5.62, 9.521, 20.263], [2.914, 3.985, 18.214], [5.405, 6.044, 22.418], [2.876, 6.039, 22.613], [2.55, 0.788, 24.424], [6.415, 4.815, 15.301], [6.654, 2.538, 24.001], [-0.07, 5.985, 20.286], [8.127, 6.04, 22.613], [6.654, 9.538, 24.002], [1.538, 2.381, 18.621], [8.325, 5.862, 20.054], [4.403, 9.758, 18.583], [7.799, 7.788, 24.425], [5.359, 4.292, 24.373], [5.403, 2.542, 22.416], [2.956, 0.732, 19.004], [1.405, 9.537, 24.003], [6.565, 0.898, 20.39], [9.342, 2.648, 18.648], [1.404, 6.038, 24.004], [3.991, 7.79, 22.902], [9.811, 8.85, 18.558], [6.969, 6.06, 17.887], [1.404, 2.538, 24.001], [0.109, 0.792, 24.375], [4.102, 0.753, 20.744], [9.242, 4.289, 22.901], [9.241, 7.791, 22.902], [0.108, 7.794, 24.377], [0.154, 2.543, 22.418], [9.448, 0.7, 20.539], [6.593, 1.644, 17.454], [7.948, 7.669, 19.154], [3.294, 6.272, 20.239], [2.877, 9.538, 22.613], [9.198, 0.494, 17.175], [8.23, 4.526, 18.635], [7.8, 0.788, 24.424], [9.838, 4.087, 20.744], [7.804, 1.047, 18.778], [4.132, 4.38, 20.68], [2.549, 7.786, 24.426], [2.876, 2.541, 22.612], [0.132, 8.645, 15.905], [8.126, 9.54, 22.613], [5.338, 5.932, 16.707], [2.55, 4.288, 24.427], [3.064, 8.79, 15.712], [9.24, 0.79, 22.9], [4.069, 7.981, 20.785], [5.338, 2.572, 20.345], [7.209, 9.577, 18.748], [3.99, 0.79, 22.9], [5.358, 0.794, 24.374], [0.156, 6.044, 22.419], [8.127, 2.54, 22.611], [5.358, 7.792, 24.377], [0.464, 9.305, 20.289], [0.155, 9.542, 22.417], [1.707, 5.013, 19.647], [5.32, 7.968, 16.978], [6.655, 6.038, 24.003], [5.405, 9.542, 22.418], [9.475, 7.897, 20.774], [6.9, 3.374, 19.511], [7.8, 4.288, 24.426], [0.17, 2.274, 20.229], [3.621, 6.107, 18.23], [8.646, 4.227, 16.567], [2.865, 8.914, 13.188], [1.939, 0.259, 14.224], [5.597, 10.206, 15.387], [3.037, 7.324, 14.01], [4.498, 6.664, 14.797], [0.118, 9.888, 17.137], [9.975, 5.985, 18.271], [1.299, 6.729, 17.192], [8.763, 6.334, 14.79], [8.196, 4.73, 14.8], [6.649, 7.87, 20.512], [0.025, 2.744, 16.56], [1.49, 0.605, 20.464], [1.229, 0.652, 16.422], [7.733, 4.445, 12.943], [4.504, 9.568, 16.591], [4.082, 2.413, 18.8], [1.485, 7.49, 20.142], [1.631, 6.693, 14.825], [5.653, 2.886, 12.278], [5.517, 2.245, 15.636], [1.03, 4.633, 11.986], [1.574, 9.631, 18.397], [1.614, 4.442, 16.788]]}, "notes_on_the_results": {"known_limit": "Where our DFT code holds a lanthanide's 4f shell in the core, it uses pslibrary's PAW files with an added f projector. That projector was set by agreement with VASP, so a repeat in VASP isn't wholly independent. "}, "run_times": ["melt and quench of 2 cells with the learned potential PET-MAD, 64 runs (170 atoms): 2,576 to 5,684 s each on 4 vCPUs (AMD EPYC, Intel Xeon).", "r²SCAN relaxation in our DFT code, 128 runs (170 atoms): 158 to 1,750 s each on 16 vCPUs (AMD EPYC, Intel Xeon).", "HSE06 single point in our DFT code, 4 runs (170 atoms): 580 to 999 s each on 16 vCPUs (AMD EPYC, Intel Xeon)."]}